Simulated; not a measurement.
{"material": "amorphous SiO₂/largely crystalline HfO₂ with an oxide layer of 75% Tc and 25% Te", "family": "dipole layers between amorphous silica and largely crystalline hafnia", "design": {"dopant": "Te", "codopant": "Tc", "share": 75}, "added_cations_1e14_per_cm2": {"Tc": 5.44, "Te": 1.81}, "method": "Learned potentials made this structure. NEP89 quenched the two films, and PET-MAD relaxed them, and then, with every mass set to 25 u, melted the middle of the stack at 5000 K, held it at 3200 K for 4.5 ps, cooled it to 1400 K in 9 ps and then to 100 K, and relaxed it. r²SCAN at 500 eV (PAW, Γ point, dipole correction) then relaxed it for up to 12 steps, towards 0.12 eV/Å. Atoms tagged 0 stayed where the potentials put them, and those tagged 2 moved as one body. The undoped stacks' and crystalline oxides' values were calculated beforehand in the DFT code, with the same PAW files. A threshold shift is the vacuum step of a blank, which is the same stack with a layer of HfO₂, less this stack's. In trials with Tc alone, no chain of bonds joined the silica to the hafnia in 8 of 11 cells. The shift of such a cell is that of two separate faces with the oxide between them, and not of a bonded gate stack.", "check_against_measurements": "This method missed its check: for six elements, differences between mean shifts were 0.32 V off, where 0.25 was allowed and predicting no change gives 0.44. That supports a large change's direction, and not its size. The other quantities are unchecked. No measured shift was compared for Tc. No measured shift was compared for Te.", "limits": "There is no silicon channel, gate metal or fixed charge, and the layer was put at the interface by hand. The potentials have no explicit long-range electrostatics. PET-MAD's energies favour large dipoles more than r²SCAN's do, so it probably exaggerates differences between layers. The slab's free faces can set its gap. The melt's height is fixed by an assumed volume for each oxide, which the added thickness mostly repeats.", "note": "This is one small glass. Its step scatters from glass to glass by 0.6 to 1.2 V, depending on the layer, so only the mean of many is a prediction. A state's shares are as the DFT code divides it among the atoms, and another division would give other shares.", "zero_of_the_shifts": "The blank only adds HfO₂ to HfO₂, which should shift nothing, yet its vacuum step lies 0.26 ± 0.05 V from that of the stack with no layer, for an unknown cause. So the zero of these shifts is unsure by about that much, and those from the blank were mostly more negative than the measured ones.", "r2SCAN": {"vacuum_step_hafnia_less_silica_eV": -0.838, "slab_gap_eV": 2.035, "highest_filled_state_shares": {"Si": 0.0, "O": 0.95, "Hf": 0.05, "Tc": 0.0, "Te": 0.0}, "lowest_empty_state_shares": {"Si": 0.0, "O": 0.5, "Hf": 0.01, "Tc": 0.45, "Te": 0.04}, "threshold_shift_V": -0.535, "largest_force_left_eV_per_angstrom": 0.109, "dopants": {"Tc": {"effective_coordination_number": 3.83, "oxygen_bond_angstrom": 1.709, "share_of_its_oxygens_on_Si": 0.04, "share_of_its_oxygens_on_Hf": 0.25}, "Te": {"effective_coordination_number": 3.72, "oxygen_bond_angstrom": 1.974, "share_of_its_oxygens_on_Si": 0.38, "share_of_its_oxygens_on_Hf": 0.38}}, "Si_O_Si_bridges": 46, "oxygens_on_one_Si": 4, "O_O_bonds": 0}, "structure_from_the_learned_potentials": {"cell_angstrom": [10.5, 10.5, 32.0], "elements": "Si Si Si O Si O Si O O O O Si Si Si Si O O Si O Si Si O O Si O Si O O Si O O Si O Si O Si Si O Si Si Si O O O O O O O O Si O O O O Si O O O O O O O O O O O O O O O O O O Hf Hf O O O O O O O O O Hf O O O O O O O O Hf O O O Hf O Hf O O Hf O Hf Hf Hf O O O Hf O O Hf Hf O O Hf O O Hf Hf O O O Hf Hf O O Hf Hf O Hf O O O O Hf Hf O O Hf O O O O O O Tc O Te Tc Tc O O O O O O O O O O O O O O Te O Tc O O O O O Tc Tc", "tags": "101111000111011101011101101001101000010001110000010101001001000001010111211112112111222122212111221211221122222222112222112121111211212112121221111111111111111111111111111111111", "positions_angstrom": [[3.806, 5.804, 11.236], [4.583, 10.281, 6.314], [6.304, 6.925, 11.461], [1.105, 8.947, 12.992], [10.153, 8.579, 12.344], [4.784, 4.613, 10.717], [7.96, 3.932, 8.7], [3.571, 0.845, 5.557], [2.392, 4.998, 7.819], [2.746, 10.31, 14.802], [6.019, 6.855, 9.87], [8.924, 5.956, 11.919], [2.43, 1.911, 6.074], [2.281, 10.034, 13.248], [4.914, 3.02, 10.642], [2.706, 0.892, 9.97], [4.439, 0.126, 7.917], [2.186, 1.804, 11.228], [9.932, 1.533, 7.573], [9.805, 3.284, 11.32], [7.686, 1.563, 11.299], [4.804, 6.777, 12.075], [4.771, 2.489, 9.095], [7.337, 9.504, 12.773], [6.41, 2.57, 11.057], [3.667, 1.329, 8.719], [3.126, 6.451, 9.934], [2.744, 3.464, 5.645], [8.448, 7.494, 6.871], [9.71, 7.082, 12.779], [3.858, 9.684, 12.772], [3.612, 7.319, 6.602], [1.095, 10.104, 17.511], [7.721, 10.218, 6.133], [0.664, 5.128, 5.953], [2.115, 6.365, 8.65], [6.062, 6.389, 8.34], [8.918, 2.202, 12.158], [2.249, 4.91, 6.194], [8.604, 1.15, 8.426], [9.87, 1.815, 5.969], [3.611, 2.566, 11.548], [0.835, 2.744, 10.967], [8.869, 6.433, 10.356], [9.361, 3.34, 5.632], [0.924, 1.578, 5.504], [7.606, 2.42, 8.242], [9.434, 7.773, 8.149], [8.337, 8.736, 5.831], [9.938, 7.385, 9.618], [4.711, 6.505, 7.48], [6.928, 0.419, 12.132], [7.852, 10.403, 7.746], [1.782, 0.873, 12.476], [9.651, 4.77, 6.375], [9.295, 4.494, 7.948], [0.696, 6.428, 9.356], [6.132, 10.405, 5.788], [3.072, 6.178, 5.545], [9.847, 4.654, 12.171], [4.128, 8.732, 6.015], [7.008, 7.414, 7.565], [8.808, 6.131, 6.041], [6.715, 4.896, 8.33], [2.352, 7.602, 7.611], [10.262, 8.589, 10.69], [8.712, 0.802, 5.39], [3.564, 3.507, 14.396], [2.51, 1.845, 7.701], [8.523, 0.898, 10.03], [7.314, 5.838, 12.182], [8.719, 3.682, 10.142], [8.614, 1.658, 26.537], [3.073, 6.848, 22.487], [8.413, 10.473, 22.48], [4.392, 6.866, 20.944], [8.563, 6.711, 18.206], [8.584, 3.409, 24.582], [4.755, 10.382, 21.012], [9.742, 1.669, 22.873], [0.93, 8.644, 26.61], [0.281, 8.25, 19.108], [7.173, 5.194, 22.776], [1.942, 5.089, 22.763], [4.739, 5.146, 25.067], [8.618, 8.65, 26.546], [8.581, 10.397, 24.59], [6.917, 3.463, 20.993], [5.858, 3.399, 24.77], [3.368, 1.65, 26.549], [8.587, 6.908, 24.581], [4.462, 1.642, 22.91], [0.614, 6.902, 24.781], [3.035, 3.34, 22.441], [4.413, 3.395, 21.015], [9.667, 6.887, 21.036], [3.37, 8.641, 26.537], [7.328, 6.899, 26.163], [1.635, 3.441, 20.887], [9.994, 5.154, 25.068], [4.901, 9.678, 16.244], [7.204, 8.846, 22.344], [7.323, 3.404, 26.163], [3.335, 6.88, 24.589], [8.285, 6.926, 22.459], [3.246, 10.366, 22.434], [9.994, 8.649, 25.08], [3.329, 10.403, 24.592], [3.33, 3.39, 24.583], [3.368, 5.137, 26.543], [9.995, 1.652, 25.075], [0.928, 1.652, 26.605], [0.925, 5.152, 26.601], [7.326, 10.401, 26.171], [5.635, 8.455, 21.081], [9.704, 5.185, 22.95], [0.606, 3.402, 24.784], [2.079, 10.397, 26.18], [6.179, 8.647, 26.594], [0.608, 10.399, 24.797], [8.266, 3.449, 22.508], [5.734, 5.148, 21.255], [6.173, 5.15, 26.592], [7.518, 8.891, 16.704], [8.615, 5.158, 26.534], [0.482, 5.152, 21.294], [5.75, 1.77, 21.171], [7.162, 1.591, 22.701], [9.639, 3.501, 21.051], [2.078, 6.894, 26.174], [0.501, 8.499, 21.275], [1.97, 1.452, 22.37], [4.738, 1.651, 25.073], [9.712, 8.649, 22.945], [6.176, 1.657, 26.596], [9.874, 10.292, 20.997], [1.678, 6.84, 21.004], [4.746, 8.645, 25.07], [0.358, 1.883, 21.104], [5.854, 10.4, 24.786], [7.545, 0.567, 20.436], [2.078, 3.398, 26.172], [5.86, 6.896, 24.772], [4.462, 5.158, 22.912], [7.261, 1.598, 14.926], [1.056, 4.571, 14.561], [9.862, 1.12, 15.66], [10.159, 1.55, 19.191], [2.382, 9.962, 18.584], [5.557, 2.064, 19.041], [8.857, 0.21, 19.068], [8.455, 1.932, 16.083], [10.243, 6.756, 18.299], [3.375, 3.65, 18.088], [7.883, 1.308, 17.726], [1.952, 10.018, 20.394], [5.643, 4.958, 19.082], [3.28, 8.563, 18.236], [8.964, 9.526, 12.945], [0.345, 5.327, 19.1], [3.242, 6.148, 15.052], [8.77, 3.579, 16.15], [1.985, 8.733, 22.656], [5.703, 3.507, 16.688], [0.345, 6.797, 16.738], [3.356, 0.793, 18.295], [6.345, 9.319, 14.062], [4.735, 10.472, 14.382], [5.974, 8.871, 18.975], [5.043, 3.542, 18.236], [5.611, 6.996, 16.903], [6.978, 8.358, 11.707], [4.512, 8.582, 22.89], [2.672, 5.306, 12.299], [6.905, 6.835, 20.911], [2.639, 4.888, 14.119], [5.958, 8.587, 17.235]]}, "structure_after_r2SCAN": {"cell_angstrom": [10.5, 10.5, 32.0], "elements": "Si Si Si O Si O Si O O O O Si Si Si Si O O Si O Si Si O O Si O Si O O Si O O Si O Si O Si Si O Si Si Si O O O O O O O O Si O O O O Si O O O O O O O O O O O O O O O O O O Hf Hf O O O O O O O O O Hf O O O O O O O O Hf O O O Hf O Hf O O Hf O Hf Hf Hf O O O Hf O O Hf Hf O O Hf O O Hf Hf O O O Hf Hf O O Hf Hf O Hf O O O O Hf Hf O O Hf O O O O O O Tc O Te Tc Tc O O O O O O O O O O O O O O Te O Tc O O O O O Tc Tc", "tags": "101111000111011101011101101001101000010001110000010101001001000001010111211112112111222122212111221211221122222222112222112121111211212112121221111111111111111111111111111111111", "positions_angstrom": [[3.788, 5.809, 11.228], [4.583, 10.281, 6.314], [6.291, 6.905, 11.457], [1.065, 8.93, 12.991], [10.117, 8.571, 12.341], [4.752, 4.607, 10.714], [7.96, 3.932, 8.7], [3.571, 0.845, 5.557], [2.392, 4.998, 7.819], [2.708, 10.355, 14.766], [6.004, 6.842, 9.867], [8.905, 5.937, 11.916], [2.43, 1.911, 6.074], [2.232, 10.022, 13.237], [4.897, 3.016, 10.648], [2.705, 0.881, 9.959], [4.439, 0.126, 7.917], [2.166, 1.791, 11.21], [9.932, 1.533, 7.573], [9.791, 3.272, 11.321], [7.671, 1.566, 11.282], [4.793, 6.768, 12.074], [4.771, 2.489, 9.095], [7.314, 9.5, 12.727], [6.4, 2.585, 11.062], [3.667, 1.329, 8.719], [3.128, 6.468, 9.924], [2.744, 3.464, 5.645], [8.448, 7.494, 6.871], [9.664, 7.078, 12.776], [3.808, 9.647, 12.759], [3.612, 7.319, 6.602], [0.957, 10.138, 17.274], [7.721, 10.218, 6.133], [0.664, 5.128, 5.953], [2.115, 6.365, 8.65], [6.062, 6.389, 8.34], [8.896, 2.195, 12.156], [2.249, 4.91, 6.194], [8.604, 1.15, 8.426], [9.87, 1.815, 5.969], [3.591, 2.55, 11.546], [0.815, 2.731, 10.952], [8.869, 6.406, 10.347], [9.361, 3.34, 5.632], [0.924, 1.578, 5.504], [7.606, 2.42, 8.242], [9.434, 7.773, 8.149], [8.337, 8.736, 5.831], [9.93, 7.371, 9.617], [4.711, 6.505, 7.48], [6.895, 0.391, 12.046], [7.852, 10.403, 7.746], [1.747, 0.845, 12.434], [9.651, 4.77, 6.375], [9.295, 4.494, 7.948], [0.694, 6.42, 9.348], [6.132, 10.405, 5.788], [3.072, 6.178, 5.545], [9.838, 4.643, 12.169], [4.128, 8.732, 6.015], [7.008, 7.414, 7.565], [8.808, 6.131, 6.041], [6.715, 4.896, 8.33], [2.352, 7.602, 7.611], [10.242, 8.574, 10.689], [8.712, 0.802, 5.39], [3.681, 3.669, 14.389], [2.51, 1.845, 7.701], [8.531, 0.905, 10.025], [7.294, 5.808, 12.164], [8.71, 3.671, 10.142], [8.584, 1.603, 26.294], [3.038, 6.793, 22.245], [8.389, 10.417, 22.234], [4.36, 6.813, 20.714], [8.47, 6.662, 18.038], [8.554, 3.354, 24.339], [4.726, 10.319, 20.775], [9.725, 1.604, 22.622], [0.9, 8.589, 26.367], [0.22, 8.203, 18.856], [7.148, 5.133, 22.529], [1.915, 5.037, 22.52], [4.709, 5.091, 24.823], [8.588, 8.595, 26.303], [8.552, 10.342, 24.347], [6.89, 3.401, 20.75], [5.829, 3.344, 24.527], [3.339, 1.595, 26.305], [8.557, 6.853, 24.338], [4.438, 1.588, 22.669], [0.584, 6.847, 24.538], [3.011, 3.285, 22.196], [4.383, 3.331, 20.774], [9.634, 6.835, 20.786], [3.34, 8.586, 26.294], [7.298, 6.844, 25.92], [1.608, 3.387, 20.65], [9.964, 5.099, 24.825], [4.796, 9.471, 16.062], [7.184, 8.799, 22.106], [7.293, 3.349, 25.92], [3.305, 6.824, 24.345], [8.26, 6.87, 22.215], [3.228, 10.316, 22.201], [9.964, 8.594, 24.836], [3.299, 10.348, 24.349], [3.3, 3.335, 24.34], [3.338, 5.082, 26.3], [9.965, 1.596, 24.832], [0.898, 1.597, 26.362], [0.895, 5.097, 26.357], [7.296, 10.346, 25.928], [5.602, 8.396, 20.87], [9.675, 5.137, 22.705], [0.577, 3.346, 24.541], [2.049, 10.342, 25.937], [6.149, 8.592, 26.351], [0.578, 10.344, 24.554], [8.236, 3.392, 22.265], [5.707, 5.09, 21.015], [6.143, 5.095, 26.349], [7.47, 8.784, 16.525], [8.585, 5.103, 26.29], [0.456, 5.096, 21.055], [5.725, 1.708, 20.926], [7.138, 1.528, 22.454], [9.611, 3.447, 20.814], [2.048, 6.838, 25.93], [0.471, 8.451, 21.023], [1.951, 1.383, 22.101], [4.708, 1.596, 24.829], [9.693, 8.598, 22.696], [6.146, 1.602, 26.352], [9.833, 10.236, 20.727], [1.643, 6.789, 20.768], [4.716, 8.59, 24.827], [0.332, 1.833, 20.855], [5.824, 10.345, 24.543], [7.507, 0.504, 20.169], [2.048, 3.342, 25.928], [5.83, 6.841, 24.529], [4.432, 5.094, 22.667], [7.184, 1.609, 14.697], [1.07, 4.472, 14.542], [9.803, 1.21, 15.388], [10.096, 1.531, 18.955], [2.28, 9.851, 18.278], [5.498, 1.992, 18.799], [8.825, 0.182, 18.799], [8.388, 1.994, 15.831], [10.151, 6.703, 18.075], [3.385, 3.54, 17.698], [7.863, 1.319, 17.465], [1.905, 9.964, 20.093], [5.573, 4.882, 18.847], [3.021, 8.369, 17.916], [8.934, 9.532, 12.922], [0.296, 5.285, 18.86], [3.086, 6.288, 14.984], [8.676, 3.645, 15.87], [1.965, 8.694, 22.393], [5.807, 3.438, 16.465], [0.198, 6.732, 16.497], [3.396, 0.561, 17.961], [6.307, 9.317, 13.993], [4.692, 10.459, 14.323], [5.834, 8.721, 18.727], [5.04, 3.466, 17.962], [5.617, 6.815, 16.648], [6.986, 8.327, 11.682], [4.489, 8.526, 22.657], [2.626, 5.324, 12.27], [6.87, 6.783, 20.683], [2.616, 4.939, 14.1], [5.914, 8.409, 17.006]]}, "run_times": ["melt and quench of 2 cells with the learned potential PET-MAD, 64 runs (177 atoms): 2,347 to 5,969 s each on 4 vCPUs (AMD EPYC, Intel Xeon).", "r²SCAN relaxation, 125 runs (177 atoms): 145 to 1,381 s each on 16 vCPUs (AMD EPYC, Intel Xeon).", "HSE06 single point, 3 runs (177 atoms): 746 to 1,164 s each on 16 vCPUs (AMD EPYC)."]}